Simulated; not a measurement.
{"title": "Br₂ breaking its Br–Br bond, on bare In₀.₅Ga₀.₅As(110)", "sort": "an etchant's dissociation", "process": "chemical etching, by neutral molecules or atoms in a vacuum, with no ions, light or solvent", "equation": "the surface + Br₂(g) → Br (on 1 Ga) + Br (on 1 In)", "notation": "A star marks an atom that is bound to the rest of the solid, a dot a dangling bond, and (g) one molecule or atom in the gas.", "surface": "bare In₀.₅Ga₀.₅As(110).", "molecules": ["Br₂, bromine"], "series": [{"series": "A molecule breaks one of its bonds on a bare surface (the surface: bare In₀.₅Ga₀.₅As(110))", "what_changes": "the etchant", "here": "Br₂"}, {"series": "A molecule breaks one of its bonds on a bare surface (the etchant: Br₂)", "what_changes": "the surface and its site", "here": "bare In₀.₅Ga₀.₅As(110)"}], "method": {"slab": "The slab was cut from the bulk crystal, with 5 atomic layers and a bare, relaxed back. The lowest 2 are held. For this record DFT relaxed all but the 24 held atoms of the slab's 60 (Ga₁₅In₁₅As₃₀), in a periodic cell of 10.16 by 14.35 Å at 90° (1.46 nm²) that is 25 Å high. The cell's sides and the held atoms' places were set beforehand, with our DFT code, another plane-wave PAW code.", "dft": "Plane-wave PAW DFT in VASP 6.6.1, with a cutoff of 500 eV, a 2×2 mesh of k-points shifted from Γ by 0.5 and 0.5 of a step, Gaussian smearing of 0.01 eV and a dipole correction. Each gas is one molecule in a box, at the same cutoff. The PAW datasets are VASP's As_GW, As_d, Br_GW, Ga_d and In_d, whose projectors are applied in real space on slabs. Of an element's two, the one with the d shell as valence is for its atoms in the bonds that the search named, those that leave, those bound to N, O or F before the step, and a gas's. Structures were converged on r²SCAN+rVV10's own forces, to 0.045 eV/Å unless a doubt says otherwise, by our optimiser, in which a learned potential only chooses the next point. Each energy is then a single point from a fresh start, with its total moment held at a whole number. Where a closed shell on a slab had orbitals that polarise easily, or a narrow gap, a start with opposed moments was tried too, and a triplet if that won, if the gap was narrow or, in r²SCAN+rVV10, if one atom had filled and empty levels close together. A molecule with a small gap was tried at other total moments. Other methods began from r²SCAN+rVV10's moments, and on a slab kept an open shell's total. The lowest state is given, and that search can miss a lower one. The values in HSE06-D3(BJ), rev-vdW-DF2 and RPBE are such single points on r²SCAN+rVV10's structures, and not those methods' own minima or saddles. RPBE has no dispersion term, so can put a state that dispersion binds, as it does a large adsorbed molecule, far too high. Short launches in RPBE start each run, seed its spins, and print the charges of r²SCAN+rVV10's orbitals, which they then hold still. Their energies and forces, of which VASP can warn, aren't used. HSE06's exact exchange is on VASP's coarser grid (PRECFOCK = Fast), which by an estimate puts about 1% of such cases off by 0.02 to 0.05 eV, or over 10% of a small value.", "search": "Paths were searched with the potential PET-MAD (PET-MAD-S 1.6, learned from r²SCAN without spin), with D3(BJ) added. From 12 choices of reacting atoms it relaxed 102 poses with the bonds half made, tried to climb from 21 of them to saddles, and drove the bonds from 10 other starts, and found 11 paths, repeats included. The choices were of these sorts: with only Br drawn to In; with only Br drawn to Ga; with Br drawn to In and Br to As; with Br drawn to Ga and Br to As; with Br drawn to In and Br to Ga; with Br drawn to Ga and Br to In. One of the lowest paths was then tried in DFT. A lower path, or another reaction altogether, may exist. Any barrier between the gas and the path's start wasn't searched for in DFT. Beside those counts, a second search from 40 new starts, with another learned potential, offered DFT no further path. The lowest product was sought from poses of the whole gas, and then by 192 relaxations in another learned potential, with the fragments set down at random sites or as in like cases' products. DFT relaxed 4 of the forms that those searches gave. The times that are listed leave out those searches' runs on the potentials.", "zero_point_terms": "They are harmonic, from the vibrations of 9 atoms at and around the reacting bonds, with all the others held. DFT's are from central differences of 0.03 Å, which soften the turning of an X–H, so that a free H₂'s or HF's reads up to about 200i cm⁻¹. "}, "known_errors": ["This sort of step hasn't been checked against measurements. Where 17 saddles from the same search were set against experiments, mostly for small molecules on silicon and metals, r²SCAN+rVV10's energy from the gas was off by 0.38 eV on average (70% of their mean size), and too low in 16. These checks, and any counts of repeated searches, are from calculations in our DFT code, another code. The quickest 26 of 28 steps that were searched afresh in both codes had the same sort of outcome, though in one a search found only a part of the path. Their r²SCAN+rVV10 barriers and other energies differed by a mean 0.018 eV (under 2%), and by at most 0.05 eV but for two reaction energies (0.13 and 0.28 eV), whose searches probably found different products. The other 2 weren't compared.", "In a random 44 steps with a whole barrier, a harder search from another seed moved that by a mean 0.04 eV (3%), and lowered no highest saddle by over 0.05 eV, but in two it found only a barrier 0.3 or 0.5 eV (5 or 48%) higher. Of eight with a partial or stray path, it lowered one by 1.05 eV (75% of those barriers' mean). Of 11 with no barrier, it gave a saddle in one. ", "Energies are electronic ones, extrapolated to no smearing, with no zero-point, thermal or entropy terms and no spin–orbit coupling. They hold for this slab and coverage, and the slab's size wasn't varied for this case."], "doubts": ["The alloy is modelled as ordered, with alternate cube planes of In and Ga, so that the two alternate along the face's chains.", "Some of these results are doubtful; see the notes after them."], "reacting_bonds": {"mechanism_searched": "One Br–Br bond parts. The halves were drawn towards open atoms of the surface, but are free to end anywhere, or to part further.", "site_and_mechanism": "with Br drawn to Ga and Br to In", "bonds_to_break": ["Br61–Br62"], "pairs_that_the_search_drew_together": ["Ga55–Br61", "In52–Br62"]}, "outcome": "No barrier was found along this path. DFT followed it downhill to the reacted state. It starts 0.27 eV below the reactants apart, with the gas's nearest atom 4.1 Å from one of the surface's. The gas can also stay whole, as the adsorbed complex, and the barrier from that is unknown. The lowest product found with no halogen in an anion's site and no new bond between anions is Br (on 1 As) + Br (on 1 Ga). DFT also met a lower product, in which the surface's As34 and As51 have bonded, for a reaction energy of -3.25 eV in r²SCAN+rVV10.", "values": [{"quantity": "barrier from the path's start to its end", "definition": "No saddle was found, in r²SCAN+rVV10. The other methods didn't test that.", "eV": {"r²SCAN+rVV10": 0.0}}, {"quantity": "adsorption energy", "definition": "The energy of the adsorbed complex less that of the reactants apart. It's negative where the gas binds, before any of its bonds parts. In that state it already has a chemical bond to the surface (As60–Br61 at 2.85 Å). Only places near the reacting sites were searched.", "eV": {"r²SCAN+rVV10": -0.92, "HSE06-D3(BJ)": -0.88, "rev-vdW-DF2": -0.97, "RPBE": -0.37}, "agreement": "The slab's 3 methods with dispersion agree on the sign, and span 0.09 eV, or 10% of r²SCAN+rVV10's value. RPBE, without dispersion, has the same sign as r²SCAN+rVV10.", "zero_point_term_to_add_eV": {"r²SCAN+rVV10": 0.01}}, {"quantity": "reaction energy", "definition": "The energy of the path's end less that of the reactants apart. It's negative where the step releases energy. The product is the minimum in which this path ends, and may not be the lowest.", "eV": {"r²SCAN+rVV10": -2.14, "HSE06-D3(BJ)": -1.95, "rev-vdW-DF2": -1.96, "RPBE": -1.21}, "agreement": "The slab's 3 methods with dispersion agree on the sign, and span 0.19 eV, or 9% of r²SCAN+rVV10's value. RPBE, without dispersion, has the same sign as r²SCAN+rVV10.", "zero_point_term_to_add_eV": {"r²SCAN+rVV10": 0.01}}, {"quantity": "reaction energy to the lowest product found", "definition": "The energy of the same bond's splitting, to the lowest product of a separate search over sites and conformers, which a learned potential proposed and DFT relaxed. No path to that product was calculated. This case's series take this value. In it Br61 is bonded to Ga55; Br62 is bonded to As49.", "eV": {"r²SCAN+rVV10": -2.99, "HSE06-D3(BJ)": -3.13, "rev-vdW-DF2": -2.75, "RPBE": -2.07}, "agreement": "The slab's 3 methods with dispersion agree on the sign, and span 0.38 eV, or 13% of r²SCAN+rVV10's value. RPBE, without dispersion, has the same sign as r²SCAN+rVV10."}], "notes": ["HSE06-D3(BJ)'s values, and any that build on them, are less sure for the path's end, where r²SCAN+rVV10's gap is under 0.3 eV, since exact exchange on so few k-points can open a false gap."], "states": {"about": "All of these are r²SCAN+rVV10's, unless a key names another method. An atom's number is its place in the cell, and a bonded neighbour is any atom within about 1.3 times the sum of the covalent radii, which at a saddle can be a mere contact. Energies count from the surface before the step, with any arriving gas far away. An atom's moment is that within its Voronoi cell. A slab's gap and edges are those of the whole thin slab at its k-points, surface states and underside included, so they aren't the material's own. Those points omit Γ, so they can overstate even the slab's gap, and serve only to compare states. Where a molecule has no bound empty level, its LUMO is a state of its box. The dipole is the whole cell's, and is positive where its positive end is on top. Bader's charges are from VASP's smooth valence density, in basins that critic2 found, and in tests lay up to 0.23 e from those of our DFT code (about 6% of Si's, and 10% of H's). ", "in_order": [{"state": "the surface before the step", "is": "a minimum", "bonded_neighbours_Å": {"In52": "As37 2.59, As60 2.60, As49 2.61", "Ga55": "As58 2.42, As46 2.43, As49 2.43"}, "bader_charges_e": {"In52": 0.72, "Ga55": 0.64}, "gap_eV": {"r²SCAN+rVV10": 1.64, "HSE06-D3(BJ)": 1.97}, "band_edges_from_the_vacuum_eV": {"r²SCAN+rVV10": {"highest_filled": -5.39, "lowest_empty": -3.75}, "HSE06-D3(BJ)": {"highest_filled": -5.54, "lowest_empty": -3.56}}, "dipole_e_Å": 0.0}, {"state": "the arriving gas", "is": "a molecule of Br₂", "lengths_Å": {"Br61–Br62": 2.29}, "bonded_neighbours_Å": {"Br61": "Br62 2.29", "Br62": "Br61 2.29"}, "bader_charges_e": {"Br61": 0.0, "Br62": 0.0}, "homo_lumo_gap_eV": {"r²SCAN+rVV10": 2.64, "HSE06-D3(BJ)": 3.7}}, {"state": "the adsorbed complex", "is": "a minimum off the path, the lowest that was found with the gas whole, which may lie at another site", "energy_eV": -0.92, "lengths_Å": {"Br61–Br62": 2.54, "Br61–In52": 2.71, "Br61–As60": 2.85}, "bonded_neighbours_Å": {"In52": "As37 2.59, As49 2.59, As60 2.76, Br61 2.71", "As60": "Ga57 2.45, In41 2.72, In52 2.76, Br61 2.85", "Br61": "Br62 2.54, In52 2.71, As60 2.85", "Br62": "Br61 2.54"}, "bader_charges_e": {"In52": 0.81, "As60": -0.51, "Br61": -0.17, "Br62": -0.28, "sum over the atoms from the gas": -0.44}, "gap_eV": {"r²SCAN+rVV10": 1.17, "HSE06-D3(BJ)": 1.54}, "dipole_e_Å": -0.41, "other_bonds_since_the_reactants": "In52–Br61 and As60–Br61 formed"}, {"state": "the path's start", "is": "no minimum, but the point from which DFT's free relaxation began, as the potential's search placed it", "energy_eV": -0.27, "lengths_Å": {"Br61–Br62": 2.29, "Ga55–Br61": 4.13, "In52–Br62": 4.22}}, {"state": "the path's end", "is": "a minimum", "energy_eV": -2.14, "lengths_Å": {"Br61–Br62": 4.14, "Ga55–Br61": 2.37, "In52–Br62": 2.52}, "bonded_neighbours_Å": {"In52": "Br62 2.52, As49 2.59, As37 2.65, As60 2.74", "Ga55": "Br61 2.37, As49 2.47, As46 2.49, As58 2.50", "Br61": "Ga55 2.37", "Br62": "In52 2.52"}, "bader_charges_e": {"In52": 0.94, "Ga55": 0.83, "Br61": -0.53, "Br62": -0.54, "sum over the atoms from the gas": -1.07}, "moments_muB": {"cell": 0.0, "As60": 0.68, "As58": -0.16, "As51": -0.11}, "gap_eV": {"r²SCAN+rVV10": 0.0, "HSE06-D3(BJ)": 0.11}, "dipole_e_Å": -0.52}]}, "structures": {"about": "Positions in Å of the reacting groups and the atoms that hold them, with the vacuum along +z. The minima and saddles are r²SCAN+rVV10's. The slab is periodic in its plane, so two bonded atoms may be printed a cell apart.", "the path's start": "As37 -0.82 -1.26 12.50; As46 -4.08 1.01 12.66; As49 -0.68 2.60 14.81; In52 0.30 0.24 14.30; Ga55 -3.02 2.58 14.19; As58 -4.02 4.64 14.99; As60 2.78 -0.14 15.00; Br61 -3.22 0.84 17.93; Br62 -1.14 -0.05 18.25", "the path's end": "As37 -0.79 -1.22 12.52; As46 -4.05 1.05 12.62; As49 -0.72 2.63 14.86; In52 -0.14 0.10 14.73; Ga55 -3.15 2.33 14.56; As58 -4.05 4.63 14.96; As60 2.56 -0.34 14.63; Br61 -4.15 1.05 16.30; Br62 -0.87 -1.46 16.56"}, "notes_on_the_results": {"doubts": ["A lower electronic state turned up at the path's end, and was relaxed there. The path itself was followed in a higher one.", "In the path's end the slab has no gap over its k-points, as where a carrier spreads through it, so its total moment is only the one that was imposed. "]}, "run_times": ["search for the step's paths with the learned potential PET-MAD and D3(BJ) (62 atoms): 412 s on 16 vCPUs (Intel Xeon).", "starts for a second search with the learned potential PET-MAD and D3(BJ) (62 atoms): 114 s on 8 vCPUs (AMD EPYC).", "searches for saddles and their ends with a learned potential, and not DFT (62 atoms): 70 s on one shared H100.", "r²SCAN+rVV10 relaxation in VASP, with the learned potential PET-MAD choosing the steps, 8 runs (60 to 62 atoms): 758 to 3,899 s each on 32 vCPUs (AMD EPYC, Intel Xeon).", "r²SCAN+rVV10 single point in VASP, after a rough start in RPBE, 12 runs (60 to 62 atoms): 1,273 to 10,810 s each on 32 vCPUs (AMD EPYC, Intel Xeon).", "r²SCAN+rVV10 relaxation of a molecule in VASP, with the learned potential PET-MAD choosing the steps (2 atoms): 223 s on 8 vCPUs (AMD EPYC).", "r²SCAN+rVV10 single point of a molecule in VASP, after a rough start in RPBE (2 atoms): 199 s on 8 vCPUs (AMD EPYC).", "r²SCAN+rVV10 search for saddles and their ends in VASP, with the learned potential PET-MAD choosing the steps, 2 runs (62 atoms): 6,235 to 13,641 s each on 32 vCPUs (AMD EPYC).", "rev-vdW-DF2 single point in VASP, after a rough start in RPBE, 4 runs (60 to 62 atoms): 633 to 1,228 s each on 32 vCPUs (AMD EPYC).", "RPBE single point in VASP, after a rough start in RPBE, 4 runs (60 to 62 atoms): 467 to 1,012 s each on 32 vCPUs (AMD EPYC, Intel Xeon).", "HSE06-D3(BJ) single point in VASP, after a rough start in RPBE, 4 runs (60 to 62 atoms): 7,687 to 37,843 s each on 32 vCPUs (AMD EPYC, Intel Xeon).", "rev-vdW-DF2 single point of a molecule in VASP, after a rough start in RPBE (2 atoms): 129 s on 8 vCPUs (Intel Xeon).", "RPBE single point of a molecule in VASP, after a rough start in RPBE (2 atoms): 41 s on 8 vCPUs (AMD EPYC).", "HSE06-D3(BJ) single point of a molecule in VASP, after a rough start in RPBE (2 atoms): 54 s on 8 vCPUs (Intel Xeon).", "r²SCAN+rVV10 force constants by finite differences in VASP, 3 runs (60 to 62 atoms): 7,178 to 25,429 s each on 32 vCPUs (AMD EPYC).", "r²SCAN+rVV10 force constants by finite differences in VASP (2 atoms): 281 s on 8 vCPUs (AMD EPYC)."]}